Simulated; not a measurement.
{"material": "amorphous Al₅₉Si₄₁ oxide", "family": "silicate glasses and oxynitrides", "design": {"base": "Al", "second": "Si", "second_percent": 41, "third": null, "third_percent": 0, "fourth": null, "fourth_percent": 0, "nitrogen": 0}, "nominal_atomic_percent": {"Al": 21.81, "O": 63.03, "Si": 15.16}, "method": "One cell of this glass, which learned potentials quenched from the melt and DFT then relaxed. One cell's values scatter about the glass's. Springs kept the hot anions from pairing. So fast a quench leaves more disorder than a real glass has, and the composition may really crystallise or unmix. VASP then calculated the cells in r²SCAN+rVV10 at one k-point, without spin. A cell counts as relaxed if no force is over 0.15 eV/Å. A learned potential proposes how the ions follow a strain or a field, and directions in which it slides are pinned. That can leave one cell's modulus a fifth too high. The moduli are Voigt's averages, an upper bound. Neighbours are counted within 1.32 times the cation's usual distance to its three nearest anions, and their means are over the cations. The mean bond length averages each kind of bond's median. The formation energy is from the elements' crystals and molecules, whose runs had their own cutoff and k-meshes, with no correction. The electrons' responses are plain r²SCAN's. The spectrum is of independent electrons on a finer mesh, with the empty bands raised by HSE06's shift. Tauc's line is fitted where α is 30,000 to 200,000 per cm, and no gap is given where it ends well below the cells' lowest transitions. The index is at 633 nm, from ε∞ in a finite field, with that spectrum's dispersion.", "check_against_measurements": {"summary": "Against measurements on dense films and bulk glasses of oxides and oxynitrides, this method's mean error, and its root-mean-square error in a change, were: density 1% low and 5% (45 cases); Young's modulus 18% low and 21% (29 cases); index 1% high and 3% (34 cases); dielectric constant κ 3% low and 37% (76 cases); Tauc gap 13% low and 23% (31 cases, and 1 with no value). Over amorphous materials of all sorts, they were 1% high and 2% for 50 bond lengths, and 1% high and 13% for 53 coordination numbers. No formation energy or thermal conductivity was compared.", "properties": {"density": {"bar": "met", "least_change_taken_as_resolved": "12%"}, "Young's modulus": {"bar": "missed, with an error in a change of 21% (23% among films), against a bar of 11% and 64% for predicting no change", "least_change_taken_as_resolved": "26%"}, "refractive index": {"bar": "missed, with an error in a change of 4.1% among films, against a bar of 3.5% and 19% for predicting no change", "least_change_taken_as_resolved": "7%"}, "dielectric constant κ": {"bar": "missed, with an error in a change of 37% (45% among films), against a bar of 15% and 90% for predicting no change", "least_change_taken_as_resolved": "45%"}, "Tauc gap": {"bar": "missed, with an error in a change of 23%, against a bar of 9% and 39% for predicting no change", "least_change_taken_as_resolved": "26%"}, "mean bond length": {"bar": "missed, with an error in a change of 2.7% among films, against a bar of 2% and 22% for predicting no change", "least_change_taken_as_resolved": "4%"}, "mean coordination number": {"bar": "missed, with an error in a change of 13% (15% among films), against a bar of 10% and 69% for predicting no change", "least_change_taken_as_resolved": "17%"}}}, "atoms_in_the_cell": {"Al": 22, "O": 63, "Si": 15}, "density_g_per_cm3": 2.65, "youngs_modulus_gpa": 103.035, "mean_coordination": 4.351, "mean_bond_length_angstrom": 1.746, "formation_energy_ev_per_atom": -3.074, "bulk_modulus_gpa": 63.835, "shear_modulus_gpa": 41.851, "failures": [], "structure_from_the_learned_potential": {"cubic_cell_side_angstrom": 10.836, "positions_angstrom": {"Al": [[5.94, 9.654, 8.81], [5.684, 5.149, 10.092], [6.248, 8.83, 0.915], [5.717, 1.467, 7.391], [8.82, 7.886, 4.259], [3.926, 7.209, 1.181], [3.748, 0.488, 9.993], [10.594, 7.138, 8.501], [7.478, 3.638, 0.486], [10.735, 1.267, 5.799], [0.165, 6.852, 5.746], [2.435, 5.413, 6.532], [8.135, 3.091, 7.083], [3.559, 4.658, 1.536], [7.433, 7.888, 7.092], [0.337, 4.279, 8.372], [10.123, 9.428, 6.08], [4.375, 8.839, 3.64], [1.113, 9.524, 4.017], [6.378, 3.449, 3.093], [5.058, 3.473, 5.52], [2.18, 6.799, 3.547]], "O": [[5.531, 2.231, 4.257], [6.891, 4.801, 1.816], [7.324, 6.771, 3.587], [9.603, 0.152, 6.888], [5.69, 8.324, 7.608], [2.739, 1.92, 10.135], [5.768, 3.367, 10.481], [5.125, 0.391, 8.74], [9.671, 6.246, 4.621], [9.386, 2.646, 5.739], [1.705, 6.23, 5.129], [5.481, 8.885, 10.24], [6.894, 6.548, 6.092], [10.72, 8.089, 7.022], [0.549, 5.752, 7.244], [2.582, 8.543, 3.774], [9.855, 3.006, 8.121], [0.777, 8.05, 9.502], [4.592, 3.328, 2.019], [3.282, 3.944, 5.665], [0.74, 6.427, 2.687], [8.047, 3.346, 3.658], [1.333, 2.076, 6.318], [7.618, 1.575, 7.999], [4.887, 8.414, 1.998], [7.105, 10.242, 1.288], [9.332, 0.545, 1.879], [10.447, 1.644, 3.845], [7.688, 9.808, 8.359], [6.313, 3.092, 6.692], [0.736, 1.846, 1.279], [0.495, 3.054, 9.891], [10.71, 8.361, 4.583], [8.547, 7.164, 8.397], [0.591, 10.508, 5.402], [4.977, 7.467, 4.513], [4.711, 0.915, 0.581], [9.621, 0.728, 9.421], [8.455, 8.672, 5.828], [3.33, 7.742, 8.827], [4.509, 5.707, 0.407], [2.549, 7.883, 0.509], [2.622, 10.044, 9.803], [5.434, 5.982, 8.666], [7.393, 0.405, 3.753], [4.015, 2.038, 7.012], [8.686, 9.074, 3.032], [3.413, 6.083, 2.556], [6.107, 0.378, 6.084], [10.548, 4.102, 3.579], [5.715, 4.784, 4.404], [8.127, 4.718, 7.642], [4.828, 10.46, 3.928], [2.149, 4.008, 0.853], [7.167, 7.335, 0.981], [10.093, 5.505, 9.314], [3.818, 6.393, 6.752], [9.188, 5.905, 2.033], [0.925, 10.498, 2.641], [8.88, 2.914, 10.713], [2.1, 4.001, 7.812], [7.513, 5.165, 10.172], [6.789, 2.339, 1.617]], "Si": [[5.959, 0.602, 4.508], [2.287, 8.478, 9.876], [5.311, 2.317, 0.909], [8.474, 5.587, 8.901], [9.49, 3.003, 4.13], [4.539, 7.117, 7.978], [2.652, 2.82, 6.764], [1.652, 2.651, 0.192], [10.824, 0.895, 2.342], [9.85, 2.324, 9.627], [10.301, 5.647, 3.175], [8.11, 10.475, 2.486], [8.609, 0.29, 8.2], [6.111, 6.381, 4.731], [7.616, 6.257, 2.023]]}}, "structure_relaxed_by_dft": {"cubic_cell_side_angstrom": 10.823, "positions_angstrom": {"Al": [[5.933, 9.606, 8.815], [5.674, 5.121, 10.058], [6.271, 8.811, 0.916], [5.65, 1.459, 7.416], [8.835, 7.896, 4.24], [3.956, 7.206, 1.161], [3.739, 0.491, 9.964], [10.571, 7.121, 8.482], [7.463, 3.627, 0.486], [10.711, 1.268, 5.793], [0.185, 6.835, 5.731], [2.436, 5.376, 6.528], [8.089, 3.08, 7.084], [3.557, 4.665, 1.519], [7.444, 7.922, 7.087], [0.316, 4.263, 8.356], [10.136, 9.42, 6.068], [4.38, 8.862, 3.619], [1.131, 9.523, 4.008], [6.367, 3.473, 3.07], [5.09, 3.552, 5.486], [2.196, 6.794, 3.535]], "O": [[5.529, 2.277, 4.256], [6.866, 4.809, 1.801], [7.346, 6.785, 3.569], [9.587, 0.151, 6.865], [5.678, 8.308, 7.589], [2.709, 1.902, 10.14], [5.75, 3.346, 10.46], [5.164, 0.361, 8.786], [9.674, 6.241, 4.602], [9.328, 2.636, 5.738], [1.727, 6.198, 5.114], [5.49, 8.801, 10.231], [6.92, 6.568, 6.086], [10.726, 8.075, 7.007], [0.532, 5.726, 7.212], [2.594, 8.537, 3.762], [9.802, 3.0, 8.114], [0.786, 8.005, 9.491], [4.577, 3.329, 2.015], [3.319, 3.864, 5.736], [0.762, 6.403, 2.674], [8.035, 3.383, 3.635], [1.282, 2.118, 6.352], [7.581, 1.557, 7.979], [4.919, 8.393, 1.999], [7.079, 10.251, 1.294], [9.309, 0.585, 1.872], [10.419, 1.638, 3.862], [7.676, 9.758, 8.314], [6.234, 3.092, 6.724], [0.723, 1.884, 1.307], [0.477, 3.034, 9.871], [10.724, 8.35, 4.57], [8.542, 7.161, 8.385], [0.611, 10.506, 5.395], [5.012, 7.524, 4.519], [4.679, 0.897, 0.591], [9.59, 0.706, 9.4], [8.469, 8.675, 5.811], [3.32, 7.678, 8.795], [4.513, 5.7, 0.389], [2.576, 7.89, 0.502], [2.644, 10.014, 9.728], [5.451, 5.956, 8.63], [7.383, 0.443, 3.759], [3.902, 1.922, 7.249], [8.69, 9.102, 3.034], [3.435, 6.085, 2.547], [6.048, 0.405, 6.079], [10.552, 4.082, 3.591], [5.72, 4.833, 4.38], [8.087, 4.715, 7.618], [4.809, 10.495, 3.89], [2.142, 4.034, 0.823], [7.219, 7.341, 0.966], [10.071, 5.486, 9.289], [3.84, 6.346, 6.709], [9.193, 5.851, 2.016], [0.918, 10.495, 2.635], [8.863, 2.89, 10.718], [2.089, 4.016, 7.843], [7.501, 5.143, 10.157], [6.769, 2.338, 1.622]], "Si": [[5.937, 0.64, 4.501], [2.297, 8.448, 9.844], [5.29, 2.299, 0.909], [8.449, 5.579, 8.879], [9.461, 3.004, 4.136], [4.546, 7.085, 7.941], [2.638, 2.775, 6.852], [1.631, 2.662, 0.196], [10.803, 0.909, 2.35], [9.817, 2.307, 9.614], [10.308, 5.624, 3.164], [8.094, 10.496, 2.487], [8.58, 0.278, 8.169], [6.137, 6.424, 4.722], [7.63, 6.247, 2.008]]}}, "run_times": ["melt and quench on the learned potential PET-MAD-S 1.6 (with VASP's single points, to correct its pressure), 4 runs (100 atoms): 6,080 to 8,054 s each on 4 vCPUs (AMD EPYC).", "r²SCAN+rVV10 relaxation in VASP, 6 runs (100 to 103 atoms): 155 to 364 s each on 16 vCPUs (AMD EPYC).", "r²SCAN response to a field in VASP, 4 runs (100 to 103 atoms): 439 to 1,642 s each on 16 vCPUs (AMD EPYC, Intel Xeon).", "r²SCAN+rVV10 force constants in VASP, 4 runs (100 to 103 atoms): 349 to 525 s each on 16 vCPUs (AMD EPYC, Intel Xeon).", "r²SCAN+rVV10 elastic constants in VASP, 6 runs (100 to 103 atoms): 542 to 925 s each on 16 vCPUs (AMD EPYC).", "HSE06 levels in VASP, 4 runs (100 to 103 atoms): 79 to 111 s each on 16 vCPUs (AMD EPYC, Intel Xeon).", "r²SCAN optical spectrum in VASP, 4 runs (100 to 103 atoms): 299 to 485 s each on 16 vCPUs (AMD EPYC).", "melt and quench on the learned potential PET-MAD-S 1.6, 2 runs (100 to 103 atoms): 3,908 to 9,399 s each on 4 vCPUs (AMD EPYC, Intel Xeon)."]}